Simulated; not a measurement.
{"what": "The passage of one Mg atom through monolayer 1T-TiS₂ with one S vacancy in the upper face.", "series": ["Metals through monolayer 1T-TiS₂ with one S vacancy in the upper face (the metal changes)", "Mg through openings in monolayer 1T-TiS₂ (the opening changes)", "Mg through sheets with one chalcogen vacancy in the upper face (the sheet changes)"], "method": "Plane-wave PAW DFT in our DFT code, with a smooth cutoff about 360 eV, Gaussian smearing of 0.05 eV, a dipole correction and a search for lower electronic states at each minimum and top. Structures, and every value that names no other method, are from r²SCAN+rVV10 on a shifted 2×2 k-mesh, at its own lattice constant. The values of HSE06+rVV10, rev-vdW-DF2, RPBE are single points at those structures, and not their own minima or saddles. HSE06's rVV10 has our DFT code's own fitted damping. RPBE has no dispersion. Each value under energies includes the change that r²SCAN+rVV10 gave on a shifted 4×4 k-mesh. The periodic cell is neutral, with one guest, and the sheet free-standing, with no substrate, metal film or field. Energies are static, with no zero-point or thermal terms, and with collinear spin and no spin–orbit coupling.", "search": "The learned potential PET-MAD-S 1.6 proposed the structures: it dropped the atom on up to ten spots of each face (or of one, where they're alike) and put it at 16 random places in the sheet, all within 2.6 Å of the defect's middle, and relaxed 15 ways through, of which 2 had their minima relaxed in DFT. The minima and tops given here were then relaxed in r²SCAN+rVV10, with every atom free and the cell fixed, the tops by a climbing elastic band. The atom was also dropped into the widest channel in r²SCAN+rVV10 itself. The path is the lowest over all those hops, which may be joined through copies by symmetry. Hops that looked far lower than the highest weren't climbed. No path was tried on which the atom stays behind in place of one of the sheet's, so a lower route may exist. The landings and the path were chosen on the coarser k-mesh. In choosing the deepest minimum, one more within 0.15 eV of the lowest was also compared on the finer one.", "lab_check": "The barriers are unchecked, as we found no measured one for a metal's passage through a known opening. Against related measurements, mostly on supported sheets or bulk crystals, r²SCAN+rVV10 missed two of our marks. Taking a top under the free atom's energy plus 0.3 eV as passable, it gave 4 of 5 reported outcomes (3 of them inferred with DFT's help), but not the only one that was blocked, Au at bilayer silica. For K on graphene it gave a binding 46% (0.46 eV) stronger, and a height just over 7% lower, than those on graphite, against marks of 25% and 7%. It met our marks on 6 bond lengths in graphene's holes (1.2% off on average; 4 are EXAFS fits of N-doped carbon powders) and on adatoms' sites and magnetism (5 of 6 right, but not Co's site).", "known_errors": "The search can miss a lower path or minimum. A second one, with other random starts and twice the effort, moved 5 of 58 random cases' barriers by over 0.1 eV: one down by 0.4 eV (53%), and four up by 8 to 14%. Another learned potential led DFT to a barrier over 0.1 eV lower in 2 of 27 (by 4 to 5%), and to such a deeper minimum in 1 of 28 (by 7% of its binding). Cells about twice as large moved 10 barriers by 0.05 eV on average (1.5% of their mean, but 45% of the smallest), and their binding energies by up to 7%, though the cases that depend most on the k-mesh weren't among them. In 4 cases VASP, on the same structures, differed by up to 0.02 eV in the barrier (at most 8%) and up to 0.13 eV in the binding energy (29% of that one).", "definitions": "A minimum counts if the guest has pulled none of the sheet's atoms from its place and lies within 3.4 Å of the defect's axis, or else only where no other was found. A landing is the lowest such one that an atom dropped from that side relaxed into, which can lie within the sheet, or at which the proposed paths stopped at over 1.9 Å from the middle on that side, if the way from there has the same top. A barrier is the path's top over that landing, so it leaves out the energy to get away again afterwards. The binding energy is the free atom's and the empty sheet's, less that of the deepest minimum that counts, which needn't lie on the path. A height is over the sheet's middle plane, as that lies about the atom. The solid metal is hcp Mg.", "empty_sheet": {"cell": "Ti16S31", "unstrained_lattice_constant_A": 3.411, "faces_are_alike": false, "widest_straight_channel_radius_to_the_nuclei_A": 1.9, "cell_moment_muB": {"r²SCAN+rVV10": 1.98, "HSE06+rVV10": 2.0, "rev-vdW-DF2": 1.12, "RPBE": 1.4}, "work_function_of_the_upper_face_eV": 5.68, "about": "This is the lowest form that was found from starts near the plain cut. One whose atoms have hopped to other sites could be lower.", "largest_move_as_the_opening_relaxed_A": 0.4}, "free_atom_moment_muB": {"r²SCAN+rVV10": 0.0, "HSE06+rVV10": 0.0, "rev-vdW-DF2": 0.0, "RPBE": 0.0}, "outcome": "A trap lies on the path, out of which the atom has to climb about 2.2 eV in r²SCAN+rVV10, more than the barrier from above. In r²SCAN+rVV10 the cell's moment is 2 μB at the upper landing and 4 at the top, so the barrier assumes that the spin changes freely on the way.", "energies": {"barrier_from_above_eV": {"r²SCAN+rVV10": 1.6, "HSE06+rVV10": 1.53, "rev-vdW-DF2": 1.62, "RPBE": 1.49}, "barrier_from_below_eV": {"r²SCAN+rVV10": 2.26, "HSE06+rVV10": 2.12, "rev-vdW-DF2": 2.11, "RPBE": 2.07}, "binding_energy_eV": {"r²SCAN+rVV10": 2.64, "HSE06+rVV10": 2.39, "rev-vdW-DF2": 2.16, "RPBE": 1.88}, "top_over_the_free_atom_eV": {"r²SCAN+rVV10": -0.38, "HSE06+rVV10": -0.27, "rev-vdW-DF2": -0.05, "RPBE": 0.19}, "deepest_minimum_over_the_solid_metal_eV": {"r²SCAN+rVV10": -0.83}, "top_over_the_solid_metal_eV": {"r²SCAN+rVV10": 1.44}, "deepest_minimum_over_an_adatom_on_the_perfect_sheet_eV": {"r²SCAN+rVV10": 0.21, "HSE06+rVV10": -0.05, "rev-vdW-DF2": 0.27, "RPBE": 0.24}, "top_over_an_adatom_on_the_perfect_sheet_eV": {"r²SCAN+rVV10": 2.47, "HSE06+rVV10": 2.07, "rev-vdW-DF2": 2.38, "RPBE": 2.31}}, "agreement": {"barrier_from_above": "The 4 functionals span 0.13 eV (8% of r²SCAN+rVV10's value), and agree on the sign.", "binding_energy": "The 4 functionals span 0.76 eV (29% of r²SCAN+rVV10's value), and agree on the sign.", "top_over_the_free_atom": "The 4 functionals span 0.57 eV (150% of r²SCAN+rVV10's value), and differ in sign."}, "landing_from_above": {"height_A": 2.05, "nearest_neighbours_A": {"S": [2.43, 2.43], "Ti": [2.99, 2.99]}, "guest_hirshfeld_moment_muB": 0.18, "guest_bader_charge_e": 1.29, "largest_move_of_a_sheet_atom_A": 0.14, "cell_moment_muB": {"r²SCAN+rVV10": 1.98, "HSE06+rVV10": 2.0, "rev-vdW-DF2": 1.03, "RPBE": 1.25}, "work_function_of_the_upper_face_eV": 5.15}, "landing_from_below": {"height_A": -2.53, "nearest_neighbours_A": {"S": [2.32, 2.32, 2.32]}, "guest_hirshfeld_moment_muB": 0.0, "guest_bader_charge_e": 1.68, "largest_move_of_a_sheet_atom_A": 0.17, "cell_moment_muB": {"r²SCAN+rVV10": 3.47, "HSE06+rVV10": 2.0, "rev-vdW-DF2": 2.97, "RPBE": 3.12}, "about_the_moments": "On the finer k-mesh r²SCAN+rVV10 gives the cell 3.91 μB, so these moments, and the splitting of any levels, come partly from the coarser one.", "work_function_of_the_upper_face_eV": 5.59}, "top_of_the_path": {"height_A": 0.53, "nearest_neighbours_A": {"S": [2.4, 2.41, 2.43, 2.56], "Ti": [2.82, 2.94, 3.02]}, "guest_hirshfeld_moment_muB": 0.02, "guest_bader_charge_e": 1.65, "sheet_bonds_opened": ["S–Ti from 2.39 to 3.15 Å", "S–Ti from 2.41 to 4.46 Å"], "sheet_bonds_made": ["S–Ti from 4.01 to 2.30 Å"], "largest_move_of_a_sheet_atom_A": 1.99, "cell_moment_muB": {"r²SCAN+rVV10": 4.0, "HSE06+rVV10": 4.0, "rev-vdW-DF2": 2.79, "RPBE": 3.83}, "work_function_of_the_upper_face_eV": 5.45, "energy_of_bending_the_sheet_alone_eV": 3.55}, "lower_minimum_away_from_the_opening": {"under_the_deepest_that_counts_eV": 0.13, "height_A": 2.67, "from_the_axis_A": 3.96, "nearest_neighbours_A": {"S": [2.32, 2.33, 2.33]}}, "path": {"about": "From above to below, in r²SCAN+rVV10, without the finer mesh. Energies count from the landing from above, and the images' include the smearing's entropy.", "steps": [{"minimum_eV": 0.0, "height_A": 2.05, "nearest_neighbours_A": {"S": [2.43, 2.43], "Ti": [2.99, 2.99]}}, {"hop": "climbed", "top_eV": 1.6, "images_height_A": [2.05, 1.95, 2.55, 1.41, 0.53, -0.39, -1.77, -2.54, -2.77], "images_eV": [0.01, 1.22, -0.48, 1.42, 1.61, 0.74, 0.7, 0.23, -0.29], "images_cell_moment_muB": [2.0, 4.0, 4.0, 4.0, 4.0, 4.0, 4.0, 4.0, 3.1], "its_dips_relaxed": [{"minimum_eV": -0.57, "height_A": 2.56, "nearest_neighbours_A": {"S": [2.31, 2.34, 2.37], "Ti": [3.14]}}]}, {"minimum_eV": -0.28, "height_A": -2.77, "nearest_neighbours_A": {"S": [2.37, 2.37, 2.41], "Ti": [2.85]}}, {"hop": "not climbed, as it looked far lower than the highest"}, {"minimum_eV": -0.64, "height_A": -2.53, "nearest_neighbours_A": {"S": [2.32, 2.32, 2.32]}}], "crosses_this_far_from_the_axis_A": 1.7}, "structures": {"about": "Cartesian positions in Å, from r²SCAN+rVV10, of the guest and of 24 of the sheet's atoms about its way.", "cell": [[13.645, 0.0, 0.0], [-6.822, 11.817, 0.0], [0.0, 0.0, 17.0]], "empty": ["Ti -1.99 1.11 -0.25", "S -1.68 -0.97 -1.39", "Ti -3.43 4.00 0.07", "S -1.72 2.87 1.35", "S -3.55 2.06 -1.51", "Ti -0.02 -2.27 -0.25", "S 1.62 -2.92 1.35", "S 0.01 -4.10 -1.51", "Ti 2.00 1.15 -0.21", "S 3.35 0.04 1.37", "S 1.65 -0.95 -1.35", "Ti 0.01 3.92 -0.02", "S 1.71 2.89 1.37", "S 0.00 1.90 -1.35", "S -1.72 4.93 -1.38", "Ti 3.41 -1.94 -0.01", "Ti 3.46 4.02 0.05", "S 3.56 2.05 -1.51", "S 1.72 4.94 -1.39", "Ti -5.21 0.97 0.05", "S -3.34 0.03 1.36", "S -5.14 -0.99 -1.39", "Ti -3.42 -1.97 0.00", "S -1.64 -2.91 1.36"], "landing_from_above": ["Mg 0.00 1.22 1.94", "Ti -1.95 1.07 -0.32", "S -1.68 -0.99 -1.43", "Ti -3.47 3.97 0.04", "S -1.69 2.88 1.40", "S -3.57 2.07 -1.51", "Ti 0.00 -2.24 -0.21", "S 1.64 -2.89 1.37", "S 0.00 -4.08 -1.46", "Ti 1.95 1.07 -0.32", "S 3.30 0.02 1.35", "S 1.68 -0.99 -1.43", "Ti 0.00 4.03 -0.06", "S 1.69 2.88 1.40", "S 0.00 1.94 -1.39", "S -1.73 4.93 -1.38", "Ti 3.42 -1.97 -0.01", "Ti 3.47 3.97 0.04", "S 3.57 2.07 -1.51", "S 1.73 4.93 -1.38", "Ti -5.20 0.99 0.05", "S -3.30 0.02 1.35", "S -5.13 -0.98 -1.39", "Ti -3.42 -1.97 -0.01", "S -1.64 -2.89 1.37"], "landing_from_below": ["Mg 0.00 0.00 -2.59", "Ti -2.04 1.18 -0.18", "S -1.72 -1.00 -1.40", "Ti -3.47 4.04 0.06", "S -1.69 2.89 1.35", "S -3.57 2.06 -1.51", "Ti 0.00 -2.35 -0.18", "S 1.66 -2.91 1.35", "S 0.00 -4.12 -1.51", "Ti 2.04 1.18 -0.18", "S 3.35 0.01 1.35", "S 1.72 -1.00 -1.40", "Ti 0.00 4.07 0.04", "S 1.69 2.89 1.35", "S 0.00 1.99 -1.39", "S -1.71 4.95 -1.39", "Ti 3.52 -2.04 0.03", "Ti 3.47 4.03 0.06", "S 3.57 2.06 -1.51", "S 1.71 4.95 -1.39", "Ti -5.23 0.99 0.05", "S -3.35 0.01 1.35", "S -5.14 -0.99 -1.40", "Ti -3.52 -2.04 0.03", "S -1.66 -2.91 1.35"], "top_of_the_path": ["Mg -0.35 1.31 0.57", "Ti -3.19 1.64 1.25", "S -1.57 -0.56 -0.32", "Ti -3.35 4.16 -0.07", "S -1.52 3.12 1.64", "S -3.42 1.88 -0.99", "Ti 0.00 -2.30 -0.01", "S 1.74 -2.90 1.37", "S -0.02 -4.02 -1.44", "Ti 2.12 1.15 -0.78", "S 3.27 0.08 1.04", "S 1.55 -1.06 -1.51", "Ti 0.24 4.09 -0.44", "S 1.71 2.76 1.01", "S 0.14 2.04 -1.70", "S -1.70 4.89 -1.55", "Ti 3.39 -1.96 -0.23", "Ti 3.60 4.00 -0.15", "S 3.77 2.13 -1.87", "S 1.89 5.06 -1.64", "Ti -5.42 0.74 0.05", "S -4.00 -0.30 2.04", "S -4.96 -1.09 -1.26", "Ti -3.39 -2.02 0.39", "S -1.61 -3.11 1.60"]}, "run_times": ["relaxation with r²SCAN+rVV10 in our DFT code (3 atoms): 6 s on 8 vCPUs (AMD EPYC).", "starting structures, relaxed by the learned potential PET-MAD-S 1.6 (47 atoms): 35 s on 4 vCPUs (AMD EPYC).", "r²SCAN+rVV10 relaxations in our DFT code, with searches for lower electronic states, 24 runs (47 to 48 atoms): 149 to 568 s each on 16 vCPUs (AMD EPYC, Intel Xeon).", "a search for resting places and paths, by the learned potential PET-MAD-S 1.6 (48 atoms): 647 s on 8 vCPUs (Intel Xeon).", "r²SCAN+rVV10 climbing elastic band in our DFT code, with a search for lower electronic states at its top, 3 runs (48 atoms): 497 to 7,267 s each on 16 vCPUs (AMD EPYC, Intel Xeon).", "single points in our DFT code, with searches for lower electronic states, by r²SCAN+rVV10, rev-vdW-DF2, RPBE, 6 runs (1 to 48 atoms): 49 to 1,102 s each on 16 vCPUs (AMD EPYC 9755, Intel Xeon).", "HSE06+rVV10 single point in our DFT code, started from r²SCAN+rVV10's, with searches for lower electronic states, 4 runs (1 to 48 atoms): 15 to 74 s each on one H100.", "single points in our DFT code, with searches for lower electronic states, by r²SCAN+rVV10 (47 atoms): 251 s on 16 vCPUs (Intel Xeon).", "HSE06+rVV10 single point in our DFT code, started from r²SCAN+rVV10's, with searches for lower electronic states (47 atoms): 37 s on one H200.", "r²SCAN+rVV10 relaxation of the solid metal in our DFT code (2 atoms): 9 s on 8 vCPUs (AMD EPYC 9755)."]}